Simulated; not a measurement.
{"formula": "ZrMo2O8", "space_group": "C2/m", "property": "core-level binding energy in X-ray photoemission", "of": {"line": "O 1s"}, "method": {"name": "HSE06 without the valence electrons' spin–orbit coupling, with a core electron taken out of one atom in a supercell of 66 atoms, and the valence electrons relaxed (ΔSCF)", "program": "dft", "known_error": "In our tests without moments, this calculation in HSE06 missed 25 measured lines of B to Ti by 0.45 eV on average, mostly on the low side."}, "notes": ["The hole leaves the supercell charged. The DFT code adds 0.49 eV for its periodic images, with the electrons' permittivity of 3.7 to 4.5 that it gives in r²SCAN.", "Counted from the valence band's top, an energy tells as much of that top as of the atom's charge, and a spectrum that is counted from the Fermi level would lie higher.", "The sites of O are numbered as the structure lists them, and a value without a site is the mean over its atoms.", "The energies are the calculation's own, with no measured line to set their scale. In the supercell, the DFT code's search for a lower state of the electrons was off. Satellites, vibrations and surfaces are left out.", "The remaining notes are on the crystal's structure and ground state.", "In a wide-gap oxide of Ti, V, Nb, Ta, Mo or W, the gap in r²SCAN+rVV10 is typically 0 to 15% below the measured edge of absorption, by our tests."], "caution": "The crystal's structure or ground state is in some doubt; see the notes after the results.", "values": {"binding_energy_from_the_valence_band_top_eV": 526.56, "binding_energy_from_the_valence_band_top_by_site_eV": {"O1": 526.67, "O2": 526.51, "O3": 526.53}, "counted_from": "the valence band's top"}, "structure": {"cell": {"a": 9.713, "b": 6.024, "c": 5.384, "beta": 94.35}, "sites": [["Zr", "2a", 0, 0, 0], ["Mo", "4i", 0.3452, 0, 0.3171], ["O", "4i", 0.1612, 0, 0.2839], ["O", "4i", 0.3882, 0, 0.6324], ["O", "8j", 0.107, 0.2446, 0.8243]], "relaxed_in": "r²SCAN+rVV10", "starting_structure": "a calculated one from the Materials Project"}, "ground_state": {"method": "r²SCAN+rVV10", "program": "dft", "energy_above_hull_meV_per_atom": 26, "magnetic_order": "none"}, "notes_on_the_results": {"notes": ["The same calculation in plain r²SCAN gives a mean of 527.91 eV. Part of that difference is the core's own, and alike in all of the element's crystals.", "The remaining notes are on the crystal's structure and ground state.", "The crystal's relaxation moved far from the starting structure.", "The crystal lies 26 meV per atom above another structure of this formula, a measured one (COD 1540280) in space group C2/c."]}, "run_times": {"this_property": ["HSE06 single point (11 atoms, 36 k-points): 16 s on 16 vCPUs (AMD EPYC).", "r²SCAN DFPT permittivity and Born charges with their ground state (11 atoms, 72 k-points, 288-point k-mesh for the field's response in a reduced basis): 72 s on 16 vCPUs (AMD EPYC).", "pydefect, image-charge correction: 1 s on 4 vCPUs (Intel Xeon).", "HSE06 ΔSCF core-level binding energy from a ground state and a spin-polarised core-hole run, 3 runs (66 atoms, 6 k-points): 8.2 to 10 min each on 32 vCPUs (AMD EPYC), summing to 29 min.", "r²SCAN+rVV10 single point (11 atoms, 36 k-points): 5 s on 4 vCPUs (AMD EPYC).", "r²SCAN single point (11 atoms, 36 k-points): 2 s on 4 vCPUs (AMD EPYC).", "r²SCAN ΔSCF core-level binding energy from a ground state and a spin-polarised core-hole run, 3 runs (66 atoms, 6 k-points): 42 to 44 s each on 16 vCPUs (AMD EPYC), summing to 2.1 min.", "Together these used 16 vCPU-hours."]}}